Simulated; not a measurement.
{"series": "Core levels of the products of the adsorption of the compounds MF6 on bare Al(111)", "what_changes": "the central atom M", "about": "These values are gathered from the members' own records, and the series may have further members that aren't given here. A pair of members is compared in the methods that have both. The methods disagree on it if two put it in opposite orders, each by more than any stated margin, and it's otherwise too close to tell if one is within that margin. Signs are counted likewise. A percentage is null where the mean size is within the margin. Agreement between methods doesn't show that they're right.", "quantities": [{"quantity": "F 1s binding energy from the Fermi level, in eV", "methods_and_checks": ["Plane-wave PAW DFT in VASP 6.6.1, as the difference of total energies with and without a core hole, corrected on a surface for the hole's periodic images. Each functional takes the same structure, which r²SCAN+rVV10 in our DFT code relaxed, mostly from a learned potential's proposal. Each element's binding energies are tied to one measured line, so the functionals' agreement on their size shows little, and it's their changes between members that test them. The runs have a frozen core, and on our test molecules r²SCAN's 2p shifts of Al, Si, P and S were on average 6 to 7% larger than all-electron PySCF's, by up to 0.6 eV, and some metals' were off by as large a share or more. A small shift whose initial- and final-state parts nearly cancel can be off by a larger one. A member with unlike atoms of an element gives the sort that its note names. Unless the quantity names an element, that atom can be of another element from one member to the next, as the one that binds comes first. Outside metals each face has its own zero, its vacuum level, so a change of binding energy between faces includes that of their potentials, and spectra wouldn't show it as it stands. Members can differ in their site and coverage, and their own records have the known errors."], "members": [{"member": "SF6", "note": "1s of F, bonded to Al of the surface; its sort is unchecked against measurements", "r²SCAN": 683.87, "RPBE": 683.84, "PBEsol": 683.98}, {"member": "MoF6", "note": "1s of F in F4Mo, bonded to Mo, and to Al of the surface; its sort is unchecked against measurements", "r²SCAN": 685.12, "RPBE": 685.03, "PBEsol": 685.17}, {"member": "WF6", "note": "1s of F, bonded to Al of the surface; its own record has a doubt; its sort is unchecked against measurements", "r²SCAN": 683.61, "RPBE": 683.61, "PBEsol": 683.73}], "agreement": {"margin": 0.1, "all methods": {"on_each_member's_sign": {"agree": 3, "disagree": 0}, "on_each_pair's_order": {"agree": 3, "disagree": 0}}, "RPBE against r²SCAN": {"on_each_member's_sign": {"agree": 3, "disagree": 0}, "on_each_pair's_order": {"agree": 3, "disagree": 0}, "mean_difference": -0.04, "mean_absolute_difference_as_percent_of_the_mean_size": 0.0, "mean_absolute_difference_in_changes_between_members_as_percent_of_their_mean_size": 6.0}, "PBEsol against r²SCAN": {"on_each_member's_sign": {"agree": 3, "disagree": 0}, "on_each_pair's_order": {"agree": 3, "disagree": 0}, "mean_difference": 0.0933, "mean_absolute_difference_as_percent_of_the_mean_size": 0.0, "mean_absolute_difference_in_changes_between_members_as_percent_of_their_mean_size": 4.6}}}, {"quantity": "shift of the named atom's line from the free molecule's, in eV", "methods_and_checks": ["Plane-wave PAW DFT in VASP 6.6.1, as the difference of total energies with and without a core hole, corrected on a surface for the hole's periodic images. Each functional takes the same structure, which r²SCAN+rVV10 in our DFT code relaxed, mostly from a learned potential's proposal. Each element's binding energies are tied to one measured line, so the functionals' agreement on their size shows little, and it's their changes between members that test them. The runs have a frozen core, and on our test molecules r²SCAN's 2p shifts of Al, Si, P and S were on average 6 to 7% larger than all-electron PySCF's, by up to 0.6 eV, and some metals' were off by as large a share or more. A small shift whose initial- and final-state parts nearly cancel can be off by a larger one. A member with unlike atoms of an element gives the sort that its note names. Unless the quantity names an element, that atom can be of another element from one member to the next, as the one that binds comes first. Outside metals each face has its own zero, its vacuum level, so a change of binding energy between faces includes that of their potentials, and spectra wouldn't show it as it stands. Members can differ in their site and coverage, and their own records have the known errors."], "members": [{"member": "SF6", "note": "1s of F, bonded to Al of the surface; counted from free SF6's F bonded to S; its sort is unchecked against measurements", "r²SCAN": -6.94, "RPBE": -6.79, "PBEsol": -6.72}, {"member": "MoF6", "note": "3d5/2 of Mo in F4Mo, bonded to 4 F, and to Al of the surface; counted from free MoF6's Mo bonded to 6 F; its sort is unchecked against measurements", "r²SCAN": -11.12, "RPBE": -10.54, "PBEsol": -10.41}, {"member": "WF6", "note": "4f7/2 of W in F5W, bonded to 5 F, and to 2 Al of the surface; counted from free WF6's W bonded to 6 F; its own record has a doubt; its sort is unchecked against measurements", "r²SCAN": -8.81, "RPBE": -8.24, "PBEsol": -8.11}], "agreement": {"margin": 0.1, "all methods": {"on_each_member's_sign": {"agree": 3, "disagree": 0}, "on_each_pair's_order": {"agree": 3, "disagree": 0}}, "RPBE against r²SCAN": {"on_each_member's_sign": {"agree": 3, "disagree": 0}, "on_each_pair's_order": {"agree": 3, "disagree": 0}, "mean_difference": 0.433, "mean_absolute_difference_as_percent_of_the_mean_size": 4.8, "mean_absolute_difference_in_changes_between_members_as_percent_of_their_mean_size": 10.3}, "PBEsol against r²SCAN": {"on_each_member's_sign": {"agree": 3, "disagree": 0}, "on_each_pair's_order": {"agree": 3, "disagree": 0}, "mean_difference": 0.543, "mean_absolute_difference_as_percent_of_the_mean_size": 6.1, "mean_absolute_difference_in_changes_between_members_as_percent_of_their_mean_size": 11.7}}}, {"quantity": "shift from the substrate's own line, of a surface atom that the species has changed, in eV", "methods_and_checks": ["Plane-wave PAW DFT in VASP 6.6.1, as the difference of total energies with and without a core hole, corrected on a surface for the hole's periodic images. Each functional takes the same structure, which r²SCAN+rVV10 in our DFT code relaxed, mostly from a learned potential's proposal. Each element's binding energies are tied to one measured line, so the functionals' agreement on their size shows little, and it's their changes between members that test them. The runs have a frozen core, and on our test molecules r²SCAN's 2p shifts of Al, Si, P and S were on average 6 to 7% larger than all-electron PySCF's, by up to 0.6 eV, and some metals' were off by as large a share or more. A small shift whose initial- and final-state parts nearly cancel can be off by a larger one. A member with unlike atoms of an element gives the sort that its note names. Unless the quantity names an element, that atom can be of another element from one member to the next, as the one that binds comes first. Outside metals each face has its own zero, its vacuum level, so a change of binding energy between faces includes that of their potentials, and spectra wouldn't show it as it stands. Members can differ in their site and coverage, and their own records have the known errors."], "members": [{"member": "SF6", "note": "2p3/2 of surface Al bonded to 6 Al, and to F of the species; its sort is unchecked against measurements", "r²SCAN": 0.25, "RPBE": 0.28, "PBEsol": 0.27}, {"member": "MoF6", "note": "2p3/2 of surface Al bonded to 6 Al, and to F of the species; the mean of 1 at 0.22 and 2 at 0.63 in r²SCAN; its sort is unchecked against measurements", "r²SCAN": 0.5, "RPBE": 0.51, "PBEsol": 0.5}, {"member": "WF6", "note": "2p3/2 of surface Al bonded to 7 Al, and to F of the species; its own record has a doubt; its sort is unchecked against measurements", "r²SCAN": 0.22, "RPBE": 0.26, "PBEsol": 0.24}], "agreement": {"margin": 0.1, "all methods": {"on_each_member's_sign": {"agree": 3, "disagree": 0}, "on_each_pair's_order": {"agree": 2, "disagree": 0, "too_close_to_tell": 1}}, "RPBE against r²SCAN": {"on_each_member's_sign": {"agree": 3, "disagree": 0}, "on_each_pair's_order": {"agree": 2, "disagree": 0, "too_close_to_tell": 1}, "mean_difference": 0.0267, "mean_absolute_difference_as_percent_of_the_mean_size": 8.2, "mean_absolute_difference_in_changes_between_members_as_percent_of_their_mean_size": 10.7}, "PBEsol against r²SCAN": {"on_each_member's_sign": {"agree": 3, "disagree": 0}, "on_each_pair's_order": {"agree": 2, "disagree": 0, "too_close_to_tell": 1}, "mean_difference": 0.0133, "mean_absolute_difference_as_percent_of_the_mean_size": 4.1, "mean_absolute_difference_in_changes_between_members_as_percent_of_their_mean_size": 7.1}}}]}